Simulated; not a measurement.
{"formula": "Y6Ge2Te3S", "space_group": "C2/m", "property": "surface energy and work function", "of": {"face": "(1 0 0)", "terminations": ["Y, with TeS at 0.15 Å beneath it as cut", "Y, with GeTe at 0.09 Å beneath it as cut"]}, "method": {"name": "r²SCAN+rVV10 on a slab", "program": "dft", "known_error": "In our r²SCAN tests, work functions were 0.2 eV too low on average and up to 0.7 (37 faces of 16 crystals), and five elements' mean surface energies within 21% of measurement; compounds' are untested."}, "notes": ["The surface stress is rough: in our test on one face of a metal, it went from 0.8 to 1.9 N/m with the mesh and the thickness.", "The cut breaks 5.6 Y–Te (3.10 to 3.11 Å), 2.8 Y–Ge (2.81 Å) and 2.8 Y–S (2.87 Å) bonds per nm², for the two new faces together.", "The slab's two sides differ, so its energy and stress are their means, and any pair of numbers is in the order of the terminations.", "The slab is bare and stoichiometric. A learned potential (PET-OMat) chose its cut and starting positions, from which r²SCAN+rVV10 relaxed it, with its middle held. A reconstruction may have been missed, and no other thickness was tried.", "The values leave out spin–orbit coupling."], "structure": {"cell": {"a": 18.503, "b": 4.177, "c": 8.514, "beta": 105.04}, "sites": [["Y", "4i", 0.1603, 0, 0.6007], ["Y", "4i", 0.173, 0, 0.0647], ["Y", "4i", 0.4917, 0, 0.269], ["Ge", "4i", 0.3344, 0, 0.1704], ["Te", "2a", 0, 0, 0], ["Te", "4i", 0.3349, 0, 0.6665], ["S", "2c", 0, 0, 0.5]], "relaxed_in": "r²SCAN+rVV10", "starting_structure": "a calculated one from the Alexandria database", "slab": {"atoms": 24, "thickness_A": 17.9, "surface_cell": {"a": 4.18, "b": 8.51, "gamma": 90.0}}}, "values": {"mean_surface_energy_J_per_m2": 0.83, "work_function_eV": [2.58, 3.59], "mean_tensile_surface_stress_averaged_over_directions_N_per_m": 1.2, "outer_atoms_move_out_from_slab_middle_A": [{"Y": -0.28}, {"Y": -0.14}]}, "ground_state": {"method": "r²SCAN+rVV10", "program": "dft", "energy_above_hull_meV_per_atom": 15, "magnetic_order": "none"}, "notes_on_the_results": {"notes": ["Another cut of this face gives 0.84 J/m²."]}, "run_times": {"this_property": ["The learned potential PET-OMat, first guess at the structure, which DFT may not use (12 atoms): 9 s on 4 vCPUs (AMD EPYC).", "The learned potential PET-OMat, screening and relaxations of candidate slabs, 3 runs (at most 112 atoms): from 55 s (1 face) to 5.0 min (16 faces) on 16 vCPUs (AMD EPYC), summing to 7.1 min.", "r²SCAN+rVV10 relaxation in a fixed cell, 5 runs (cell with vacuum): from 52 s (24 atoms, 45 k-points, 5 steps) to 1.9 min (24 atoms, 36 k-points, 5 steps) on 16 vCPUs (Intel Xeon), summing to 6.7 min.", "r²SCAN+rVV10 single point, 9 runs: from 23 s (12 atoms, 624 k-points) to 2.6 min (48 atoms, 30 k-points, cell with vacuum) on 16 vCPUs, summing to 11 min.", "Together these used 6.7 vCPU-hours.", "These runs were for 5 cuts of its faces together."]}}